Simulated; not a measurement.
{"formula": "ZnF2", "space_group": "P4_2/mnm", "property": "relaxed structure and ground state", "method": {"name": "r²SCAN0", "program": "dft", "in_general": "The crystal is relaxed with density functional theory in a plane-wave PAW code, using r²SCAN0, a hybrid of r²SCAN with a quarter of exact exchange, with spin. DFT starts from a learned potential's guess (PET-MAD or PET-OMat) where that lies near the starting structure, and from the starting structure too where the guess goes far. A few collinear magnetic orders are tried wherever a moment survives, and the relaxation keeps the starting symmetry unless such an order lowers it. All this is at 0 K, for perfectly ordered crystals, without zero-point energy, spin–orbit coupling, a Hubbard U or long-range dispersion forces. Here r²SCAN relaxes each crystal first and searches its magnetic orders. r²SCAN0 then relaxes it again on a coarser k-mesh, and its energy is corrected to the usual mesh by the change that r²SCAN shows between the two. In HSE06, where we tested it, that leaves an error of about 2 meV per atom in an insulator, and up to 20 in a metal. Where both functionals give a crystal no moments and a gap of over 0.15 eV, and r²SCAN shows that the coarser mesh displaces its structure, that is corrected in the same way."}, "values": {"volume_Å3_per_atom": 11.34, "density_g_per_cm3": 5.05, "formation_energy_eV_per_atom": -2.735, "band_gap_eV": 7.46, "least_direct_gap_eV": 7.46, "magnetic_order": "none"}, "structure": {"cell": {"a": 4.677, "c": 3.11}, "sites": [["Zn", "2a", 0, 0, 0], ["F", "4f", 0.3033, 0.3033, 0]], "relaxed_in": "r²SCAN0", "starting_structure": "a measured one from the Crystallography Open Database", "before_relaxation": {"space_group": "P4_2/mnm", "cell": {"a": 4.704, "c": 3.134}, "sites": [["Zn", "2a", 0, 0, 0], ["F", "4f", 0.3035, 0.3035, 0]]}}, "measured": ["Measured at 293 K: a = 4.704 Å and c = 3.134 Å (O'Toole and Streltsov, Acta Crystallographica B, 2001; COD 2103615). The relaxed volume is 1.9% smaller. In the measured cell, the relaxed fractional coordinates put every atom within 0.01 Å of its measured place."], "notes_on_the_results": {"notes": ["Relaxed ZnF₂: space group P4_2/mnm, 6 atoms in the primitive cell, 11.34 Å³ per atom, 5.05 g/cm³", "Neighbours: Zn has 6 F (2 at 2.01 and 4 at 2.03 Å) [ZnF₆ octahedron, angles 80 to 100°]. F has 3 Zn (1 at 2.01 and 2 at 2.03 Å). The shortest Zn–Zn distance is 3.11 Å.", "Formation energy: −2.735 eV per atom, from hcp Zn (space group P6_3/mmc) and F₂ molecules.", "Magnetism: no moments.", "r²SCAN had relaxed the crystal to 11.53 Å³ per atom.", "Band gap (r²SCAN0): 7.46 eV, direct, at Γ. The valence bands are as high at R, to within 0.01 eV. On this structure r²SCAN's gap is 4.31 eV, and direct."]}, "run_times": {"this_calculation": ["r²SCAN single point, 4 runs (6 atoms): from 3 s (54 k-points) to 15 s (512 k-points) on 4 vCPUs (Intel Xeon), summing to 37 s.", "r²SCAN relaxation (6 atoms, 128 k-points, 4 steps): 5 s on 4 vCPUs (Intel Xeon).", "r²SCAN0 relaxation (6 atoms, 54 k-points, 4 steps): 16 s on 16 vCPUs (Intel Xeon).", "r²SCAN single point with band energies, 2 runs (6 atoms, 128 k-points): 2 s (bands at 27 k-points) and 10 s (bands at 108 k-points) on 4 vCPUs (Intel Xeon).", "r²SCAN0 single point with band energies (6 atoms, 64 k-points, bands at 2 k-points): 7 s on 16 vCPUs (Intel Xeon).", "Together these used 9.7 vCPU-minutes."]}}